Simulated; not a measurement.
{"film": "Rh", "face": "Rh(111)", "precursor": "RhCp(CO)2", "co_reactants": ["O2", "H2"], "abbreviations": {"CpH": "cyclopentadiene, C5H6", "Cp": "cyclopentadienyl, C5H5"}, "about": "A calculated cycle of thermal atomic layer deposition (ALD), in growth on one face of the film itself, so it says nothing of nucleation on another material. Its values are calculated, and use a measurement only where they say so. The precursor and the process may never have been tried, and volatility wasn't calculated. * marks an adsorbed species, (g) a gas and (s) a solid. Formulas show which atoms are joined, and no multiple bonds.", "caveat": "In rev-vdW-DF2's tests of this slab with Cl, CO and an adatom, a finer k-mesh than the energies' moved an energy of adsorption by up to 0.01 eV (0.6%), a wider cell (where the site was the same) by 0.04 eV (2.1%), and more held layers by 0.06 eV (3.0%), where the percentages are of those energies' mean size. The clean slab has no moment in rev-vdW-DF2, but r²SCAN+rVV10 has a magnetic state that is 3 meV an atom lower, which isn't used.", "series": ["Thermal ALD on Rh(111) with O2 and then H2, in which the metal's precursor changes", "Thermal ALD on Rh(111) from RhCp(CO)2, in which the co-reactant changes", "Thermal ALD from RhCp(CO)2 and O2 and then H2, in which the film or its face changes"], "conditions": "RhCp(CO)2 at 10 Pa for 2 s, then O2 at 100 Pa for 10 s, then H2 at 100 Pa for 10 s, each followed by 5 s in vacuum.", "method": {"slab": "The slab was cut from the crystal at rev-vdW-DF2's lattice (a = 3.811 Å), and is 6.6 Å thick, with its lowest 50% of atoms held.", "dft": "Plane-wave PAW DFT in our DFT code. Each adsorbed fragment and each step was calculated alone on a slab about 11 to 14 Å wide. Learned potentials proposed poses and paths, and rev-vdW-DF2 gave the structures and the adsorbates' harmonic vibrations. r²SCAN+rVV10, optB88-vdW and RPBE are single points on those. optB88-vdW is close kin to rev-vdW-DF2, so their agreement shows little. RPBE has no dispersion, and can leave a molecule unbound on those structures, which acts as a false barrier to its landing, so its kinetics means little for bulky precursors.", "network": "The steps were listed by rule: the loss of each ligand, the scissions of small fragments, chosen transfers of H and of ligands, and the ways to volatile products. A step outside that list may be faster. A metal complex or silane that any of our cycles doses is taken only in the pose in which it lands, even where a step makes it on the face. Some have a form that is lower by 0.2 to about 2 eV, so such a step can be far too slow. A larger ligand breaks down only by the one or two routes that a rough search with the learned potential PET-MAD found easiest, and takes H in one order. That choice matters: for one Ru precursor, adding other cycles' carbon fragments cut the growth 7 to 600 times, and the precursor's own deposition thousands of times.", "rates": "Harmonic transition-state theory, on the adsorbates' own modes less a saddle's lowest, with those under 50 cm⁻¹ raised to that, and ideal gases with their full entropy. There's no tunnelling, and equivalent paths count once. Diffusion and a molecule's landing in its adsorbed state are assumed to have no barrier. An atom joins or leaves a solid, with no barrier, as a bare adatom. On a flat face a lone one usually lies well above the solid, so the last ligand may leave more easily at a real step or island. A metal atom can also do so with one of the face's O, as at a kink, and in a further run with one halogen. Either can give etching, which may or may not be real. Where DFT's layers of a compound film's own elements, or of Al or Zn, gather into islands, atoms also pass straight between those and the solids, which can speed etching as well as growth, though a step's values are a lone adatom's. Other atoms first have to leave theirs.", "simulation": "Our own mean-field rate equations, with 15 sites a nm² and nothing fitted to measurements, ran from the clean face for up to 100 cycles. Residues can go on building up for thousands, so even a growth that isn't marked as still changing may later fall, or stop. By-products never return, one with a metal, Si or B but no C or H leaves no faster than its vapour pressure in that functional allows (where it isn't also a reactant, and the calculated solids and 100 Pa of O2 can make it up; RPBE's is often many powers of ten above the others', and can give false etching), and the face keeps its structure. In a cycle, residues stay on top and block the face, and a solid that their chemical potentials favour is only noted. The precursor was also run by itself, on the steps that all its cycles on this face share, and once more with its metal's carbides, nitrides, oxides and phosphides free to grow and one atomic layer of the film within reach. Any carbon of its own can also become graphite, with no barrier, in a third such run, and in no other. In those three its own O, and its N except on a nitride, are crowded as its other fragments are. No other solid has a surface of its own, so the model can miss the growth of an oxide that ends a real window. The cycles ended sooner only where they repeated exactly, or were very slow to integrate. Any others are marked as still changing if their deposit varied by over 5% plus 0.005 atoms a nm² in the last 30, unless they swing. A swing's mean can depend on the time steps. Bare foreign adatoms that are under 1e-20 a site name no solid, unless the face also holds islands of them, or bare carbon chains.", "crowding": "A fragment's binding weakens as in DFT's layers of it, or of one with the same two or more atoms other than H, and steeply beyond the densest, which a small cell can make too sharp for a large ligand. Any other, and NH3, is raised by the layer's spreading pressure times its van der Waals footprint, and if it's volatile by at most its binding. Any attraction in DFT's layers is left out, unless single atoms gather into islands. A gas with a calculated vapour pressure counts as volatile above 1e-4 Pa, a sharp switch that can itself start or stop the growth. Only this cycle's own layers lend their curves, so another cycle on this face may crowd the same fragment differently. A molecule that may lie on top of the layer takes almost no room, so one that evaporates slowly can pile up past a layer. A metal complex's saddle is raised as its reactants are, and any other by the mean of its two sides. There are no hydrogen bonds between unlike species, so NH3 and H2O are hindered too much. In 5678 of our rev-vdW-DF2 calculations of a fragment or a saddle in a layer of another, made after this rule was chosen, the mean rise was 0.52 eV, and 0.80 eV by this rule, whose mean error was 0.50 eV (77% of the rises' mean size). 40% of those layers were of O, CO, Cl or F, and 75% on pure metals. A full layer can jam, since a step's products need their whole size in it, which can give a false lack of growth. Growth can be very sensitive to those sizes: making one residue 7% smaller cut one cycle's a hundredfold, and giving fragments that differ only in H their own sizes, in place of one, moved some onsets by over 200 K, in several functionals alike. The model also assumes that H crowds only H, that bare metal atoms crowd only each other, that a co-reactant's own O, N, halogen, Si, B, Al or Zn species crowd only each other (but for O beside a halide or oxide precursor), and that all the rest crowd each other. In DFT's layers those groups do crowd each other. The assumption stands in for a real layer's defects and for reactions on top of it, so the groups' amounts can add up to more than a real face holds. One further run has a single group. Where a layer was calculated in two cells, and its lone fragment binds more strongly in the wider one than in the narrower, that gain counts as part of the crowding here, also for the fragments that take its curve, and so isn't in the printed steps."}, "checks_against_measurements": ["This model missed our pass mark against published processes (70% of each outcome right, and temperatures within 50 K, better than guessing their median and 75% in order). So did an earlier version, whose cases guided its changes. It ran at its own doses, on flat faces, and is fitted to no case, but wasn't built blind to any. Growth counted, self-limited or not, at any temperature that the paper tried, unless one foreign solid stayed favoured. The figures are rev-vdW-DF2's. Its new cases are too few for a pass. Of 6 processes that grew the metal, it grew it in 3, but all of those are just old cases with one more dose. In 6 that grew an oxide or a nitride, it grew no metal, but nothing else either. For 7 precursors, its temperatures of decomposition were a mean 219 K from the published ones (42% of the absolute temperature; +162 K with its sign), or 120 K (23%; +40 K) if their carbon can become graphite, against 85 K for guessing their median. Many of the published ones are only upper bounds, and one is disputed. On the old cases, which are no test of the changes, it grew the metal in 19 of the 24 that did (RPBE in 4, and rev-vdW-DF2 in 2 if every adsorbate crowds every other), and wrongly in 3 of the 11 that didn't. It was off by 78 K (16%; +58 K) in 18 lowest reported temperatures of growth, against 47 K for guessing, and by 267 K (50%; +255 K) in 8 of decomposition, or 126 K (24%; +37 K) with graphite, against 86 K. Temperatures outside 50 to 650 °C count as those ends, and without graphite 9 of the 15 precursors didn't decompose below 650 °C. Most of the processes that grew the metal burn the ligands of Ru, Rh or Ir, and none confirms the model's growth from a chloride, or of a silicide or an aluminide.", "Against the tabulated enthalpies of 26 whole reactions of 12 precursors (halides, carbonyls and RuO₄), for each molecule of precursor, the mean absolute error was 1.57 eV (47% of the mean size) in rev-vdW-DF2, 1.59 (47%) in r²SCAN+rVV10, 1.94 (57%) in optB88-vdW and 1.76 (52%) in RPBE. Every one was too far uphill in every method, so the methods' spread doesn't show this error. VASP repeated three of them in all but RPBE, and was a further 0.05 to 0.36 eV uphill (2% to 13% of the error). In rev-vdW-DF2, 93 differences between them of over 0.3 eV (5.1 on average) were 15% off, and 95% had the right sign. So rev-vdW-DF2 missed our pass mark (0.5 eV and 15%). For 3 that burn two precursors' ligands, the mean absolute error was 5.53 eV (8.9% of the mean size) in rev-vdW-DF2, 4.46 (7.1%) in r²SCAN+rVV10, 5.67 (9.1%) in optB88-vdW and 4.88 (7.8%) in RPBE. So rev-vdW-DF2 missed our pass mark (the same).", "Against 15 barriers of small molecules on Ru, Rh, Ir and NiAl, derived from measurements (three are those of functionals that match molecular beams, one of them RPBE), the mean absolute error was 0.41 eV (46% of the mean size) in rev-vdW-DF2, 0.50 (55%) in r²SCAN+rVV10, 0.35 (39%) in optB88-vdW and 0.16 (18%) in RPBE. On average rev-vdW-DF2 put the 7 from the gas 0.56 eV (77%) too low, the 5 splittings on the surface 0.29 eV (31%) too low and the 3 recombinations 0.28 eV (22%) too high. In rev-vdW-DF2, 29 differences between them of over 0.2 eV (0.87 on average) were 58% off, and 86% had the right sign. So rev-vdW-DF2 missed our pass mark (0.2 eV and 25%, with differences under 50% off and 85% right in sign). RPBE met it. Trends between faces are barely tested. No measured case had a halogen, a precursor or a large ligand, or was on Mo or a silicide.", "Against 9 binding energies of H, O and small molecules on Ru, Rh and Ir, derived from measurements, the mean absolute error was 0.33 eV (29% of the mean size) in rev-vdW-DF2, 0.49 (43%) in r²SCAN+rVV10, 0.33 (29%) in optB88-vdW and 0.29 (25%) in RPBE. In rev-vdW-DF2, all of them were too strong. RPBE's error is mostly that of NH₃ and two alkanes, which it binds too weakly or not at all. In rev-vdW-DF2, 7 differences between them of over 0.2 eV (0.61 on average) were 25% off, and 100% had the right sign. So rev-vdW-DF2 missed our pass mark (0.2 eV and 25%, with differences under 50% off and 85% right in sign). Trends between faces are barely tested. No measured case had a halogen, a precursor or a large ligand, or was on Mo or a compound."], "this_network": {"fragments": 79, "steps": {"with a saddle": 139, "with an estimated top": 4, "left out for want of a value": 1}, "layers": 12, "left_out": ["CH2* + O* → CH* + OH*"]}, "how_steps_are_given": "Each functional's list is the reaction energy and the barrier (electronic, in eV), and log10 of the rate constant per second at 200, 300 and 400 °C. All are for the bare face, and count from reactants that lie apart, so crowding changes them. A rate is the constant times each reactant's coverage, and a landing's is for one site at its dose's pressure. The bonds and the prefactor are rev-vdW-DF2's, and the prefactor goes with the electronic barrier at 300 °C. The lists of fastest steps rank only scissions, chosen transfers and desorption, and not additions or most other reverse steps, which may be faster.", "cycle": {"simulation": "rev-vdW-DF2's at 250 °C", "outcome": "self-limited growth", "its last cycle's balance for each Rh atom, to two figures, without traces but with side reactions, which an endless supply of gas can make huge": "RhCp(CO)2(g) + H2(g) + 2.9 O2(g) → Rh(s) + 0.59 CpH(g) + 2 CO2(g) + 2 CO(g) + 1.7 H2O(g)", "route": "One closed route along that cycle's net flows, for one unit of Rh. Others run beside it, so its net reaction needn't be the balance. On balance this route takes up no H2.", "net": {"reaction": "RhCp(CO)2(g) + 23/12 O2(g) → Rh(s) + 2/3 CpH(g) + 5/3 CO2(g) + 2 CO(g) + 1/2 H2O(g)", "electronic energy, and free energy at 200, 300 and 400 °C with each gas at 1 bar, in eV": {"rev-vdW-DF2": [-6.64, -7.93, -8.19, -8.44], "r²SCAN+rVV10": [-6.44, -7.73, -7.98, -8.23], "optB88-vdW": [-6.75, -8.03, -8.29, -8.54], "RPBE": [-6.5, -7.79, -8.04, -8.3]}, "agreement": "The functionals agree on the sign at 300 °C, where they differ by up to 0.31 eV, or 4% of its mean size.", "by_other_methods": {"about": "Enthalpy at 298 K, partly from measurement. The gases and the solid's free atoms are in each method, in Gaussians, with rev-vdW-DF2's vibrations. The atoms condense by their elements' measured enthalpies of sublimation (CRC Handbook, 2000), and a compound forms from its elements in rev-vdW-DF2. It has no spin–orbit coupling, whose lowering of a heavy atom would put deposition further downhill. No rate or simulation uses it. Against the tabulated enthalpies of 12 reductions of gaseous halides and oxides by H₂, the mean absolute error was 0.46 eV (20% of the mean size) in ωB97M-V, 0.55 (23%) in ωB97M(2) and 0.35 (15%) in CCSD(T). So ωB97M-V missed our pass mark (0.5 eV and 15%). On the 26 reactions by which the slabs' methods were checked, the mean absolute error was 0.72 eV (21% of the mean size) in ωB97M-V, 0.85 (25%) in ωB97M(2) and 0.32 (9.4%) in CCSD(T). On the 3 that burn ligands, the mean absolute error was 1.68 eV (2.7% of the mean size) in ωB97M-V, 1.68 (2.7%) in ωB97M(2) and 0.32 (2.1%) in CCSD(T) (on the 1 that gave a value). No scored case had Rh or Ir.", "enthalpy_at_25_°C_eV": {"CCSD(T)": -7.74, "ωB97M-V": -8.05, "ωB97M(2)": -7.35}}}, "doses": [{"dose": "RhCp(CO)2", "sum": "RhCp(CO)2(g) → Rh(s) + 2/3 CpH(g) + 1/3 CCHCHCHC* + 2 CO(g)", "steps": [{"step": "RhCp(CO)2(g) → RhCp(CO)2*", "rev-vdW-DF2": [-3.17, 0.0, 3.7, 3.7, 3.7], "r²SCAN+rVV10": [-3.64, 0.0, 3.7, 3.7, 3.7], "optB88-vdW": [-3.18, 0.0, 3.7, 3.7, 3.7], "RPBE": [-1.42, 0.0, 3.7, 3.7, 3.7]}, {"step": "RhCp(CO)2* → RhCp(CO)* + CO*", "rev-vdW-DF2": [-0.6, 0.05, 12.2, 12.3, 12.4], "r²SCAN+rVV10": [-0.75, 0.04, 12.3, 12.4, 12.5], "optB88-vdW": [-0.46, 0.05, 12.2, 12.3, 12.4], "RPBE": [-0.03, 0.03, 12.4, 12.5, 12.5], "bonds_at_the_saddle": "Rh–C 2.53 Å", "log10_prefactor": 12.8}, {"step": "RhCp(CO)* → Rh(Cp)* + CO*", "rev-vdW-DF2": [0.0, 0.23, 10.4, 11.0, 11.4], "r²SCAN+rVV10": [0.11, 0.31, 9.5, 10.3, 10.8], "optB88-vdW": [-0.04, 0.14, 11.4, 11.8, 12.1], "RPBE": [-0.66, 0.0, 13.0, 13.1, 13.1], "bonds_at_the_saddle": "Rh–C 2.68 Å", "log10_prefactor": 13.0}, {"step": "Rh(Cp)* → Rh* + (Cp)*", "note": "Its top is the highest of several saddles.", "rev-vdW-DF2": [0.07, 0.71, 4.7, 5.9, 6.7], "r²SCAN+rVV10": [0.01, 0.66, 5.2, 6.3, 7.1], "optB88-vdW": [0.13, 0.76, 4.1, 5.4, 6.3], "RPBE": [0.69, 1.3, -1.6, 0.7, 2.3], "bonds_at_the_saddle": "Rh–C 2.08 Å", "log10_prefactor": 12.1}, {"step": "(Cp)* → CHCHCHCHCH*", "times": "1/3", "rev-vdW-DF2": [0.36, 1.14, 1.6, 3.6, 5.0], "r²SCAN+rVV10": [0.31, 1.17, 1.3, 3.3, 4.8], "optB88-vdW": [0.44, 1.2, 0.9, 3.0, 4.5], "RPBE": [0.47, 1.23, 0.6, 2.8, 4.3], "bonds_at_the_saddle": "C–C 1.99 Å", "log10_prefactor": 13.6}, {"step": "CHCHCHCHCH* → CHCHCHCHC* + H*", "times": "1/3", "rev-vdW-DF2": [-0.25, 0.33, 10.6, 11.1, 11.4], "r²SCAN+rVV10": [-0.31, 0.31, 10.8, 11.2, 11.5], "optB88-vdW": [-0.2, 0.38, 10.0, 10.6, 11.0], "RPBE": [-0.22, 0.37, 10.2, 10.7, 11.1], "bonds_at_the_saddle": "C–H 1.57 Å", "log10_prefactor": 13.9}, {"step": "CHCHCHCHC* → CCHCHCHC* + H*", "times": "1/3", "rev-vdW-DF2": [-0.23, 0.39, 10.6, 11.1, 11.6], "r²SCAN+rVV10": [-0.3, 0.35, 11.0, 11.5, 11.9], "optB88-vdW": [-0.21, 0.42, 10.2, 10.8, 11.3], "RPBE": [-0.27, 0.37, 10.8, 11.3, 11.7], "bonds_at_the_saddle": "C–H 1.50 Å", "log10_prefactor": 14.5}, {"step": "(Cp)* + H* → CpH*", "times": "2/3", "rev-vdW-DF2": [0.63, 0.9, 3.4, 5.1, 6.3], "r²SCAN+rVV10": [0.73, 0.96, 2.8, 4.7, 5.9], "optB88-vdW": [0.55, 0.93, 3.2, 4.9, 6.2], "RPBE": [0.53, 0.89, 3.6, 5.3, 6.4], "bonds_at_the_saddle": "C–H 1.48 Å", "log10_prefactor": 13.1}, {"step": "CpH* → CpH(g)", "times": "2/3", "rev-vdW-DF2": [2.29, 2.29, -6.0, -1.8, 1.1], "r²SCAN+rVV10": [2.66, 2.66, -9.9, -5.1, -1.7], "optB88-vdW": [2.19, 2.19, -4.9, -1.0, 1.8], "RPBE": [0.8, 0.8, 9.9, 11.3, 12.2], "log10_prefactor": 18.3}, {"step": "CO* → CO(g)", "times": "2", "rev-vdW-DF2": [2.1, 2.1, -5.7, -1.9, 0.7], "r²SCAN+rVV10": [2.3, 2.3, -7.8, -3.7, -0.8], "optB88-vdW": [2.0, 2.0, -4.6, -1.0, 1.5], "RPBE": [1.58, 1.58, -0.2, 2.7, 4.6], "log10_prefactor": 16.6}, {"step": "Rh* → Rh(s)", "reaction_energy_eV": {"rev-vdW-DF2": -1.55, "r²SCAN+rVV10": -1.62, "optB88-vdW": -1.47, "RPBE": -1.36}}]}, {"dose": "O2", "sum": "1/3 CCHCHCHC* + 23/12 O2(g) → 5/3 CO2(g) + 1/2 H2O(g)", "steps": [{"step": "O2(g) → O2*", "times": "23/12", "rev-vdW-DF2": [-1.7, 0.0, 5.2, 5.1, 5.1], "r²SCAN+rVV10": [-1.71, 0.0, 5.2, 5.1, 5.1], "optB88-vdW": [-1.73, 0.0, 5.2, 5.1, 5.1], "RPBE": [-0.92, 0.0, 5.2, 5.1, 5.1]}, {"step": "O2* → 2 O*", "times": "23/12", "rev-vdW-DF2": [-2.72, 0.09, 12.3, 12.4, 12.5], "r²SCAN+rVV10": [-2.93, 0.15, 11.6, 11.9, 12.0], "optB88-vdW": [-2.72, 0.08, 12.4, 12.5, 12.6], "RPBE": [-2.58, 0.11, 12.0, 12.2, 12.3], "bonds_at_the_saddle": "O–O 1.65 Å", "log10_prefactor": 13.2}, {"step": "CCHCHCHC* + O* → CCHCHCHCO*", "times": "1/3", "rev-vdW-DF2": [0.28, 1.66, -4.6, -1.5, 0.6], "r²SCAN+rVV10": [0.32, 1.81, -6.2, -2.8, -0.5], "optB88-vdW": [0.32, 1.68, -4.8, -1.7, 0.5], "RPBE": [0.29, 1.7, -5.0, -1.9, 0.4], "bonds_at_the_saddle": "C–O 1.89 Å", "log10_prefactor": 13.1}, {"step": "CCHCHCHCO* → CHCHCHC* + CO*", "times": "1/3", "rev-vdW-DF2": [-0.66, 0.7, 6.7, 8.0, 8.8], "r²SCAN+rVV10": [-0.68, 0.77, 6.0, 7.3, 8.3], "optB88-vdW": [-0.6, 0.71, 6.6, 7.9, 8.8], "RPBE": [-0.77, 0.53, 8.6, 9.5, 10.1], "bonds_at_the_saddle": "C–C 1.82 Å", "log10_prefactor": 14.1}, {"step": "CHCHCHC* → CCHCHC* + H*", "times": "1/3", "rev-vdW-DF2": [-0.25, 0.33, 10.8, 11.2, 11.5], "r²SCAN+rVV10": [-0.31, 0.3, 11.0, 11.4, 11.7], "optB88-vdW": [-0.21, 0.38, 10.2, 10.7, 11.1], "RPBE": [-0.23, 0.36, 10.4, 10.9, 11.3], "bonds_at_the_saddle": "C–H 1.57 Å", "log10_prefactor": 14.1}, {"step": "CCHCHC* + O* → CCHCHCO*", "times": "1/3", "rev-vdW-DF2": [0.0, 1.73, -4.7, -1.5, 0.8], "r²SCAN+rVV10": [0.07, 1.94, -6.9, -3.3, -0.8], "optB88-vdW": [-0.02, 1.65, -3.8, -0.8, 1.4], "RPBE": [-0.1, 1.61, -3.4, -0.4, 1.7], "bonds_at_the_saddle": "C–O 1.89 Å", "log10_prefactor": 13.8}, {"step": "CCHCHCO* → CHCHC* + CO*", "times": "1/3", "rev-vdW-DF2": [-0.43, 0.87, 4.9, 6.5, 7.6], "r²SCAN+rVV10": [-0.47, 0.92, 4.3, 6.0, 7.2], "optB88-vdW": [-0.42, 0.87, 4.9, 6.5, 7.6], "RPBE": [-0.56, 0.68, 6.9, 8.1, 9.0], "bonds_at_the_saddle": "C–C 1.80 Å", "log10_prefactor": 14.1}, {"step": "CHCHC* → CCHC* + H*", "times": "1/3", "rev-vdW-DF2": [0.23, 0.75, 6.4, 7.6, 8.4], "r²SCAN+rVV10": [0.19, 0.75, 6.4, 7.6, 8.4], "optB88-vdW": [0.32, 0.84, 5.5, 6.8, 7.8], "RPBE": [0.29, 0.81, 5.8, 7.1, 8.0], "bonds_at_the_saddle": "C–H 1.63 Å", "log10_prefactor": 14.2}, {"step": "CCHC* → CHC* + C*", "times": "1/3", "rev-vdW-DF2": [-0.02, 1.13, 2.1, 4.2, 5.6], "r²SCAN+rVV10": [-0.18, 1.13, 2.2, 4.2, 5.6], "optB88-vdW": [0.04, 1.13, 2.2, 4.2, 5.6], "RPBE": [0.07, 1.18, 1.6, 3.7, 5.2], "bonds_at_the_saddle": "C–C 2.15 Å", "log10_prefactor": 14.1}, {"step": "CHC* + H* → C2H2*", "times": "1/3", "rev-vdW-DF2": [-0.27, 0.7, 6.0, 7.3, 8.3], "r²SCAN+rVV10": [-0.17, 0.75, 5.4, 6.8, 7.8], "optB88-vdW": [-0.4, 0.7, 6.0, 7.3, 8.3], "RPBE": [-0.39, 0.7, 6.0, 7.3, 8.2], "bonds_at_the_saddle": "C–H 1.61 Å", "log10_prefactor": 13.5}, {"step": "C2H2* → 2 CH*", "times": "1/3", "rev-vdW-DF2": [-0.46, 0.68, 6.0, 7.1, 8.0], "r²SCAN+rVV10": [-0.57, 0.65, 6.3, 7.4, 8.2], "optB88-vdW": [-0.4, 0.73, 5.4, 6.7, 7.6], "RPBE": [-0.4, 0.72, 5.5, 6.8, 7.7], "bonds_at_the_saddle": "C–C 2.31 Å", "log10_prefactor": 13.1}, {"step": "CH* + O* → HCO*", "times": "2/3", "rev-vdW-DF2": [0.4, 1.68, -4.6, -1.5, 0.7], "r²SCAN+rVV10": [0.52, 1.84, -6.3, -2.9, -0.4], "optB88-vdW": [0.36, 1.69, -4.6, -1.5, 0.7], "RPBE": [0.28, 1.66, -4.4, -1.3, 0.9], "bonds_at_the_saddle": "C–O 1.81 Å", "log10_prefactor": 13.3}, {"step": "HCO* → CO* + H*", "times": "2/3", "rev-vdW-DF2": [-1.08, 0.34, 10.3, 10.8, 11.2], "r²SCAN+rVV10": [-1.15, 0.31, 10.7, 11.2, 11.5], "optB88-vdW": [-1.01, 0.39, 9.8, 10.4, 10.9], "RPBE": [-1.15, 0.35, 10.2, 10.8, 11.2], "bonds_at_the_saddle": "C–H 1.19 Å", "log10_prefactor": 13.9}, {"step": "C* + O* → CO*", "times": "1/3", "rev-vdW-DF2": [-0.96, 1.84, -6.1, -2.7, -0.3], "r²SCAN+rVV10": [-0.79, 2.03, -8.2, -4.4, -1.8], "optB88-vdW": [-1.0, 1.84, -6.1, -2.7, -0.3], "RPBE": [-1.24, 1.8, -5.7, -2.4, 0.0], "bonds_at_the_saddle": "C–O 1.86 Å", "log10_prefactor": 13.5}, {"step": "CO* + O* → CO2*", "times": "5/3", "rev-vdW-DF2": [0.95, 1.43, -2.1, 0.6, 2.5], "r²SCAN+rVV10": [1.12, 1.54, -3.2, -0.3, 1.7], "optB88-vdW": [0.86, 1.39, -1.6, 1.0, 2.9], "RPBE": [0.38, 1.36, -1.2, 1.3, 3.1], "bonds_at_the_saddle": "O–C 1.78 Å", "log10_prefactor": 13.2}, {"step": "CO2* → CO2(g)", "times": "5/3", "rev-vdW-DF2": [0.17, 0.17, 12.3, 12.4, 12.5], "r²SCAN+rVV10": [0.27, 0.27, 11.3, 11.6, 11.8], "optB88-vdW": [0.23, 0.23, 11.7, 11.9, 12.1], "RPBE": [-0.11, 0.0, 13.0, 13.1, 13.1], "log10_prefactor": 14.0}, {"step": "H* + O* → OH*", "rev-vdW-DF2": [0.29, 1.29, 0.6, 2.9, 4.5], "r²SCAN+rVV10": [0.29, 1.4, -0.6, 1.9, 3.7], "optB88-vdW": [0.25, 1.3, 0.4, 2.8, 4.4], "RPBE": [0.3, 1.27, 0.8, 3.1, 4.7], "bonds_at_the_saddle": "O–H 1.36 Å", "log10_prefactor": 14.2}, {"step": "2 OH* → H2O* + O*", "times": "1/2", "rev-vdW-DF2": [-0.26, 0.11, 12.1, 12.2, 12.2], "r²SCAN+rVV10": [-0.11, 0.26, 10.5, 10.9, 11.1], "optB88-vdW": [-0.26, 0.11, 12.1, 12.2, 12.2], "RPBE": [-0.53, 0.0, 13.0, 13.1, 13.1], "bonds_at_the_saddle": "O–H 1.32 Å, H–O 1.14 Å", "log10_prefactor": 13.2}, {"step": "H2O* → H2O(g)", "times": "1/2", "rev-vdW-DF2": [0.5, 0.5, 10.1, 10.8, 11.3], "r²SCAN+rVV10": [0.64, 0.64, 8.6, 9.6, 10.2], "optB88-vdW": [0.51, 0.51, 10.0, 10.7, 11.2], "RPBE": [0.08, 0.08, 13.0, 13.1, 13.1], "log10_prefactor": 15.2}]}]}, "competing_reactions": {"fastest_steps_of_each_reactant_and_ligand": {"RhCp(CO)2*": [{"step": "RhCp(CO)2* → RhCp(CO)* + CO*", "values": "as above"}, {"step": "RhCp(CO)2* → Rh(cyclo[CCHCHCHCH])(CO)2* + H*", "rev-vdW-DF2": [-0.88, 0.53, 8.7, 9.4, 9.8], "r²SCAN+rVV10": [-1.12, 0.44, 9.7, 10.2, 10.5], "optB88-vdW": [-0.66, 0.75, 6.4, 7.4, 8.2], "RPBE": [-0.12, 1.17, 2.0, 3.8, 5.1], "bonds_at_the_saddle": "C–H 1.58 Å", "log10_prefactor": 14.0}, {"step": "RhCp(CO)2* → Rh(CO)2* + (Cp)*", "note": "Its top is the highest of several saddles.", "rev-vdW-DF2": [-0.84, 0.44, 8.4, 9.1, 9.6], "r²SCAN+rVV10": [-1.05, 0.42, 8.6, 9.3, 9.8], "optB88-vdW": [-0.68, 0.44, 8.4, 9.2, 9.7], "RPBE": [-0.24, 0.63, 6.4, 7.5, 8.2], "bonds_at_the_saddle": "Rh–C 2.20 Å", "log10_prefactor": 13.0}, {"step": "RhCp(CO)2* → RhCp(CO)2(g)", "rev-vdW-DF2": [3.17, 3.17, -15.2, -9.4, -5.4], "r²SCAN+rVV10": [3.64, 3.64, -20.1, -13.5, -8.9], "optB88-vdW": [3.18, 3.18, -15.2, -9.4, -5.4], "RPBE": [1.42, 1.42, 3.6, 6.1, 7.8], "log10_prefactor": 18.5}], "O2*": [{"step": "O2* → 2 O*", "values": "as above"}, {"step": "O2* → O2(g)", "rev-vdW-DF2": [1.7, 1.7, -1.0, 2.1, 4.2], "r²SCAN+rVV10": [1.71, 1.71, -1.1, 2.0, 4.1], "optB88-vdW": [1.73, 1.73, -1.3, 1.8, 3.9], "RPBE": [0.92, 0.92, 7.3, 8.9, 10.0], "log10_prefactor": 17.0}], "H2*": [{"step": "H2* → 2 H*", "rev-vdW-DF2": [-0.57, 0.02, 13.0, 13.1, 13.1], "r²SCAN+rVV10": [-0.62, 0.01, 13.0, 13.1, 13.1], "optB88-vdW": [-0.53, 0.04, 13.0, 13.1, 13.1], "RPBE": [-0.53, 0.03, 13.0, 13.1, 13.1], "bonds_at_the_saddle": "H–H 1.17 Å", "log10_prefactor": 13.3}, {"step": "H2* → H2(g)", "rev-vdW-DF2": [0.47, 0.47, 9.4, 10.2, 10.7], "r²SCAN+rVV10": [0.65, 0.65, 7.4, 8.6, 9.3], "optB88-vdW": [0.39, 0.39, 10.3, 10.9, 11.3], "RPBE": [0.22, 0.22, 12.0, 12.3, 12.6], "log10_prefactor": 14.3}], "(Cp)*": [{"step": "(Cp)* → cyclo[CCHCHCHCH]* + H*", "rev-vdW-DF2": [0.69, 1.13, 2.8, 4.7, 6.0], "r²SCAN+rVV10": [0.66, 1.16, 2.6, 4.5, 5.9], "optB88-vdW": [0.74, 1.19, 2.3, 4.2, 5.6], "RPBE": [0.74, 1.19, 2.3, 4.2, 5.6], "bonds_at_the_saddle": "C–H 1.71 Å", "log10_prefactor": 14.7}, {"step": "(Cp)* → CHCHCHCHCH*", "values": "as above"}, {"step": "(Cp)* + O* → cyclo[CCHCHCHCH]* + OH*", "rev-vdW-DF2": [0.98, 1.73, -3.6, -0.7, 1.5], "r²SCAN+rVV10": [0.95, 1.82, -4.6, -1.4, 0.8], "optB88-vdW": [1.0, 1.76, -4.0, -0.9, 1.2], "RPBE": [1.04, 1.77, -4.0, -1.0, 1.2], "bonds_at_the_saddle": "C–H 1.57 Å, H–O 1.13 Å", "log10_prefactor": 14.6}], "CO*": [{"step": "CO* → CO(g)", "values": "as above"}, {"step": "CO* → C* + O*", "rev-vdW-DF2": [0.96, 2.8, -16.9, -11.8, -8.2], "r²SCAN+rVV10": [0.79, 2.83, -17.2, -12.1, -8.4], "optB88-vdW": [1.0, 2.84, -17.4, -12.2, -8.5], "RPBE": [1.24, 3.04, -19.5, -13.9, -10.0], "bonds_at_the_saddle": "C–O 1.86 Å", "log10_prefactor": 12.8}]}, "the_precursor_alone": {"about": "One dose and purge of the precursor on the clean face at 400 °C, in rev-vdW-DF2's simulation.", "gases_given_off_less_taken_up_per_nm2": {"CO(g)": 8.8, "RhCp(CO)2(g)": -4.4, "H2(g)": 3.8, "CpH(g)": 0.42, "C2H2(g)": 0.018}, "left_on_each_nm2": {"CCHCHCHC*": 3.7, "CCHCHC*": 0.29}, "one_of_its_routes": "RhCp(CO)2(g) → Rh(s) + CCHCHCHC* + 2 CO(g) + H2(g)", "steps": [{"step": "RhCp(CO)2(g) → RhCp(CO)2*", "values": "as above"}, {"step": "RhCp(CO)2* → RhCp(CO)* + CO*", "values": "as above"}, {"step": "RhCp(CO)* → Rh(Cp)* + CO*", "values": "as above"}, {"step": "Rh(Cp)* → Rh* + (Cp)*", "values": "as above"}, {"step": "(Cp)* → cyclo[CCHCHCHCH]* + H*", "values": "as above"}, {"step": "cyclo[CCHCHCHCH]* → CHCHCHCHC*", "rev-vdW-DF2": [-0.57, 0.85, 4.3, 5.8, 6.9], "r²SCAN+rVV10": [-0.67, 0.87, 4.1, 5.6, 6.7], "optB88-vdW": [-0.51, 0.9, 3.8, 5.4, 6.5], "RPBE": [-0.5, 0.89, 3.9, 5.4, 6.6], "bonds_at_the_saddle": "C–C 1.98 Å", "log10_prefactor": 13.3}, {"step": "CHCHCHCHC* → CCHCHCHC* + H*", "values": "as above"}, {"step": "CO* → CO(g)", "times": "2", "values": "as above"}, {"step": "2 H* → H2*, with no saddle by assumption", "note": "Many starts of H2* fell apart as they relaxed on the learned potential PET-MAD, so the simulation lets it split and rejoin with no saddle, beside any path that has one. DFT didn't test that.", "reaction_energy_eV": {"rev-vdW-DF2": 0.57, "r²SCAN+rVV10": 0.62, "optB88-vdW": 0.53, "RPBE": 0.53}}, {"step": "H2* → H2(g)", "values": "as above"}, {"step": "Rh* → Rh(s)", "values": "as above"}]}, "by_thermodynamics": {"about": "Each reactant's most favourable overall reaction by itself or with the film, whatever its rate, among the calculated solids and this network's gases, by rev-vdW-DF2's free energy at 300 °C.", "RhCp(CO)2": {"reaction": "RhCp(CO)2(g) → Rh(s) + 19/4 C(s) + CO2(g) + 5/4 CH4(g)", "electronic energy, and free energy at 200, 300 and 400 °C with each gas at 1 bar, in eV": {"rev-vdW-DF2": [-3.49, -3.92, -4.01, -4.08], "r²SCAN+rVV10": [-3.61, -4.04, -4.12, -4.2], "optB88-vdW": [-3.52, -3.95, -4.04, -4.11], "RPBE": [-2.49, -2.91, -3.0, -3.07]}, "agreement": "The functionals agree on the sign at 300 °C, where they differ by up to 1.12 eV, or 30% of its mean size."}, "O2": {"reaction": "Rh(s) + O2(g) → RhO2(s)", "electronic energy, and free energy at 200, 300 and 400 °C with each gas at 1 bar, in eV": {"rev-vdW-DF2": [-2.83, -1.84, -1.65, -1.45], "r²SCAN+rVV10": [-3.03, -2.04, -1.85, -1.66], "optB88-vdW": [-3.05, -2.07, -1.87, -1.68], "RPBE": [-1.83, -0.85, -0.65, -0.46]}, "agreement": "The functionals agree on the sign at 300 °C, where they differ by up to 1.22 eV, or 81% of its mean size."}, "H2": "none"}, "decomposition_in_the_gas": {"method": "Single points in Gaussian bases in our DFT code, on PBE0-D3(BJ) structures, for the single steps that a search with the learned potential OrbMol-v2 found likeliest. Saddles have transition-state theory's rates, and bonds that break without one a ceiling, from rejoining at every collision. The rates are for 10 Pa of the vapour in 100 Pa of N2, and are forward ones alone, so less is lost where the products rejoin. Surfaces, chains and routes of several steps aren't counted, and can be far faster. Against 5 measured rates of silanes' and aluminium alkyls' eliminations at high pressure, the rates were off by a mean factor of 18.1 in ωB97M-V, 19.8 in PBE0-D3(BJ) and 86.0 in r²SCAN-D4. As free-energy barriers, in ωB97M-V, 8 differences between them of over 0.2 eV (0.68 on average) were 29% off, and 100% had the right sign. So ωB97M-V missed our pass mark (tenfold, with differences under 50% off and 85% right in sign). No transition metal's rate was checked, nor the slowing at low pressure. These rates aren't in the simulation.", "RhCp(CO)2": {"fastest_at_400_°C": "RhCp(CO)2 → RhCp(CO) + CO", "log10 of a ceiling on the calculated channels' forward rate per second at 200, 300 and 400 °C": {"ωB97M-V": [-5.1, -1.1, 1.8], "PBE0-D3(BJ)": [-8.3, -3.7, -0.5], "r²SCAN-D4": [-9.8, -5.0, -1.6], "ωB97M(2)": [-7.9, -3.4, -0.2], "CCSD(T)": [-7.0, -2.6, 0.5]}}, "O2": {"fastest_at_400_°C": "O2 → 2 O", "log10 of a ceiling on the calculated channels' forward rate per second at 200, 300 and 400 °C": {"ωB97M-V": [-48.3, -38.7, -32.0], "PBE0-D3(BJ)": [-49.1, -39.4, -32.5], "r²SCAN-D4": [-51.4, -41.2, -34.1], "ωB97M(2)": [-47.9, -38.4, -31.7], "CCSD(T)": [-45.8, -36.6, -30.2]}}, "H2": {"fastest_at_400_°C": "H2 → 2 H", "log10 of a ceiling on the calculated channels' forward rate per second at 200, 300 and 400 °C": {"ωB97M-V": [-39.8, -31.6, -25.8], "PBE0-D3(BJ)": [-38.0, -30.1, -24.5], "r²SCAN-D4": [-39.4, -31.3, -25.6], "ωB97M(2)": [-39.8, -31.6, -25.8], "CCSD(T)": [-40.2, -31.9, -26.1]}}}}, "simulated_growth": {"about": "Simulated every 25 °C. Growth is the metal's atoms a nm² in the last cycle, and counts from 0.15. It's unlimited, as in chemical vapour deposition, if it's over 30 or if a dose of the precursor by itself still deposits over a quarter as much after 200 to 1,900 s of it, on the shared steps, which lack any traps or routes that this cycle's add. That deposit may then still be changing, by tenfold or more. What one reactant deposits otherwise is named at about that share, and etching is a net loss of the metal. Such rates assume an endless supply of gas. Self-limited growth needn't be saturated, since the cycle may clear the residues that stop a reactant by itself. A window is where growth is self-limited, the metal's share of the deposit is within 9 at.% of the film's, the precursor doesn't go on depositing with its residues, and no foreign solid is named. One is named only if it's favoured at the end of every dose (in unlimited growth, of the precursor's), among the elements and the incomplete set of compounds, nearly all binary, that were calculated. The face also has to hold over one atom a nm² of each of its foreign elements, even if only in whole ligands, so a solid may be favoured within a window too. Of several, the one that gains most for each of its atoms is named, though another may be more stable. Where the cycles swing, and no solid passes that test in all of them, one that passes it in over half of them is named. Wherever growth passed those tests as self-limited, up to five cycles were also run with the precursor's dose 100 times as long, and likewise with that of any co-reactant with Al or Zn. The precursor's part of a deposit is its metal, and that co-reactant's is all the rest. Unless that part was then under 4.5 atoms a nm², or under 7.5 times the usual growth, whole runs followed with the dose 10 and 100 times as long, and one that swings gives its mean. A rise from one length to the next is steep if each usual dose's length adds over 0.15 atoms a nm², and over a quarter of the usual growth. Growth doesn't count as self-limited where that part passes 45 atoms a nm² (80 for the precursor on a metal, with a co-reactant of Si or B, or with one of Al or Zn where the precursor alone deposits under 0.15) with or after a steep rise, even if it then levels off. Where the hundredfold dose gave under 45, but over 13.5 and over 22.5 times the usual growth, a dose 1,000 times as long was run too, which counts only if its own rise is steep. All those runs start from the clean face, which a longer dose can poison sooner, so a rise can be missed. The amounts are given up to 400 °C, and not for the further runs. All four functionals put every checked deposition from a halide, a carbonyl or RuO4 too far uphill, by about half of its enthalpy's mean size, so a lack of growth, or etching, may be false even where they agree.", "doubt": "The precursor's carbon has no sink in the model's main runs, so any that stays shuts the face, and limits the growth by assumption. A lack of deposition by the precursor alone, or a window's upper end, is therefore no sign that it's stable. In the other limit, if its carbon can also become graphite with no barrier, which may be too easy, the precursor alone first goes on depositing at 400 °C in rev-vdW-DF2. Only bare C atoms and chains become graphite, so any other fragments can jam the face, and delay that by over 100 K. RhO2 leaves as fast as its vapour pressure in the model allows at 350 to 400 °C in RPBE. That rate is an upper bound, and the pressure can be several powers of ten off, so any etching, onset or end of growth there is unsure. ", "rev-vdW-DF2": {"outcomes": {"50 to 75 °C": "no growth of Rh", "100 to 650 °C": "self-limited growth"}, "°C": [100, 150, 200, 250, 300, 350, 400], "Rh in a cycle": [1.6, 4.2, 11, 9.9, 7.7, 5.7, 4.4], "Rh from the precursor alone, with no sink for its carbon": [0.02, 0, 0, 0, 0, 0, 0], "Rh from the precursor alone, if its residues can form solids, and its carbon graphite, with no barrier": [0.02, 0, 0, 0, 0, 0.008, 0.45], "earlier_cycles_that_did_grow_where_the_last_doesn't,_if_ten_or_more": {"50 °C": 14, "75 °C": 21}, "C left in broken ligands by its first dose": [4.9, 9.7, 20, 20, 20, 20, 20], "at_75_°C_where_the_cycles_give_no_growth": {"left_on_each_nm2": {"O*": 5.3, "CHCHC*": 2.8, "H*": 1.2, "CCHCHC*": 1.1}, "most_limiting_step": "CHCHC* → CHC* + CH*, in the dose and purge of O2. Its barrier on the bare face is 1.14 eV. Made ten times faster both ways, it raises the growth a few cycles later from 0.14 to 0.24, the most of 31 tried that pile up no residue. Over the last 20 of 200 more cycles the mean growth is 0.24 with that haste, and 0.14 without."}}, "r²SCAN+rVV10": {"outcomes": {"50 °C": "self-limited growth", "75 to 100 °C": "no growth of Rh", "125 to 650 °C": "self-limited growth"}, "°C": [100, 150, 200, 250, 300, 350, 400], "Rh in a cycle": [0.053, 2.1, 4.3, 11, 10, 8.5, 6.4], "Rh from the precursor alone, with no sink for its carbon": [0, 0.028, 0, 0, 0, 0, 0], "Rh from the precursor alone, if its residues can form solids, and its carbon graphite, with no barrier": [0, 0.028, 0, 0, 0, 0, 0.37], "still_changing_in_the_last_cycle": "50 °C", "earlier_cycles_that_did_grow_where_the_last_doesn't,_if_ten_or_more": {"75 °C": 28, "100 °C": 11}, "C left in broken ligands by its first dose": [4.1, 7.7, 10, 20, 20, 20, 20]}, "optB88-vdW": {"outcomes": {"50 to 75 °C": "no growth of Rh", "100 to 650 °C": "self-limited growth"}, "°C": [100, 150, 200, 250, 300, 350, 400], "Rh in a cycle": [1.9, 7.8, 11, 9.0, 7.1, 5.6, 4.4], "Rh from the precursor alone, with no sink for its carbon": [0.024, 0, 0, 0, 0, 0, 0], "Rh from the precursor alone, if its residues can form solids, and its carbon graphite, with no barrier": [0.024, 0, 0, 0, 0, 0.0084, 0.31], "earlier_cycles_that_did_grow_where_the_last_doesn't,_if_ten_or_more": {"75 °C": 10}, "C left in broken ligands by its first dose": [1.4, 14, 20, 20, 20, 20, 20], "at_75_°C_where_the_cycles_give_no_growth": {"left_on_each_nm2": {"O*": 7.1, "CHCHC*": 4.3, "CCHC*": 0.86, "H*": 0.11}, "most_limiting_step": "CHCHC* → CHC* + CH*, in the dose and purge of O2. Its barrier on the bare face is 1.17 eV. Made ten times faster both ways, it raises the growth a few cycles later from 0.083 to 0.47, the most of 35 tried that pile up no residue. Over the last 20 of 200 more cycles the mean growth is 0.48 with that haste, and 0.083 without."}}, "RPBE": {"outcomes": {"50 to 100 °C": "no growth of Rh", "125 °C": "no growth of Rh, with solid C favoured", "150 to 200 °C": "self-limited growth, with solid C favoured", "225 to 400 °C": "self-limited growth", "425 to 650 °C": "etching"}, "°C": [100, 150, 200, 250, 300, 350, 400], "Rh in a cycle": [0.085, 0.43, 2.1, 2.9, 2.7, 2.5, 1.3], "Rh from the precursor alone, with no sink for its carbon": [0.016, 0.0086, 0, 0, 0, 0, 0], "Rh from the precursor alone, if its residues can form solids, and its carbon graphite, with no barrier": [0.016, 0.0086, 0, 0, 0.029, 0.75, 3.8], "still_changing_in_the_last_cycle": "100 °C", "earlier_cycles_that_did_grow_where_the_last_doesn't,_if_ten_or_more": {"100 °C": 11, "125 °C": 12}, "C left in broken ligands by its first dose": [1.0, 8.2, 11, 13, 13, 13, 13], "at_125_°C_where_the_cycles_give_no_growth": {"left_on_each_nm2": {"CCHC*": 4.7, "O*": 3.1, "CCHCHC*": 0.28, "CCHCHCHC*": 0.078}, "most_limiting_step": "CCHCHCHC* + O* → CCHCHCHCO*, in the dose and purge of O2. Its barrier on the bare face is 1.70 eV. Made ten times faster both ways, it raises the growth a few cycles later from 0.039 to 0.074, the most of 37 tried that pile up no residue. Over the last 20 of 200 more cycles the mean growth is 0.14 with that haste, and 0.038 without."}}, "rev-vdW-DF2, if every adsorbate crowds every other": {"50 °C": "self-limited growth, with solid C favoured", "75 °C": "no growth of Rh, with solid RhO2 favoured", "100 °C": "no growth of Rh", "125 to 150 °C": "no growth of Rh, with solid C favoured", "175 to 275 °C": "self-limited growth, with solid C favoured", "300 to 650 °C": "self-limited growth"}}, "one_simulated_cycle": {"about": "Cycle 3 of rev-vdW-DF2's simulation at 250 °C, on each nm². Only the largest amounts are given.", "doses": [{"dose": "RhCp(CO)2", "gases_given_off_less_taken_up": {"CO(g)": 20, "RhCp(CO)2(g)": -9.9, "CpH(g)": 5.9, "H2(g)": 1.0}, "left_after_its_purge": {"CCHCHCHC*": 3.9, "Rh(cyclo[CCHCHCHCH])*": 0.074}}, {"dose": "O2", "gases_given_off_less_taken_up": {"O2(g)": -29, "CO2(g)": 20, "H2O(g)": 4.3, "H2(g)": 1.7}, "left_after_its_purge": {"O*": 13}}, {"dose": "H2", "gases_given_off_less_taken_up": {"H2(g)": -13, "H2O(g)": 13}, "left_after_its_purge": {}}]}, "simulated_window_up_to_400_°C": {"rev-vdW-DF2": "100 to 400 °C", "r²SCAN+rVV10": "50 and 125 to 400 °C", "optB88-vdW": "100 to 400 °C", "RPBE": "225 to 400 °C", "agreement": "All have one, and share 225 to 400 °C.", "rev-vdW-DF2, if every adsorbate crowds every other": "300 to 400 °C", "rev-vdW-DF2, if the steps whose tops weren't found have no barrier": "100 to 400 °C", "what the precursor's own deposition leaves of each window if its carbon can also become graphite with no barrier": {"rev-vdW-DF2": "100 to 400 °C", "r²SCAN+rVV10": "50 and 125 to 400 °C", "optB88-vdW": "100 to 400 °C", "RPBE": "225 to 325 °C"}, "caveat": "Within rev-vdW-DF2's window, a long dose of the precursor by itself favours solid C. It might go on decomposing on that solid, which the model can't show, so a real window may end far lower.", "solids_within_a_cycle": "At 250 °C rev-vdW-DF2 favours solid C after RhCp(CO)2, by 0.98 eV an atom; and RhO2 after O2, by 0.38 eV an atom. The model keeps such atoms on top, for another dose to remove, so a real film may be less pure, or that solid.", "self-limited growth, without the window's other conditions": {"rev-vdW-DF2": "100 to 400 °C", "r²SCAN+rVV10": "50 and 125 to 400 °C", "optB88-vdW": "100 to 400 °C", "RPBE": "150 to 400 °C"}}}